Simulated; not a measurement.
{"formula": "TlAg3HfTe4", "space_group": "P-43m", "property": "electric field gradients and quadrupole couplings", "method": {"name": "r²SCAN+rVV10", "program": "dft", "known_error": "In our tests on 74 crystals, 83 quadrupole couplings of various elements lay typically 10% from the measured ones, and within 25% four times in five, though small ones can be far off."}, "notes": ["The gradients are for atoms at rest. Vzz is the tensor's principal value of largest size.", "Spin–orbit coupling is left out, which can move the gradients at and beside Tl, Hf and Te. In our tests it moved some heavy elements' by next to nothing, and Bi's in Bi₂Se₃ by over half.", "The remaining notes are on the crystal's structure and ground state.", "r²SCAN+rVV10 puts Cu's and Ag's filled d levels too high, so such a compound's gap is typically 0.6 to 1.1 eV too narrow, and can close.", "With spin–orbit coupling a gap in r²SCAN+rVV10 is usually too narrow, so it needn't be nearer the real one than the gap without."], "structure": {"cell": {"a": 6.764}, "sites": [["Tl", "1a", 0, 0, 0], ["Ag", "3c", 0, 0.5, 0.5], ["Hf", "1b", 0.5, 0.5, 0.5], ["Te", "4e", 0.2687, 0.2687, 0.2687]], "relaxed_in": "r²SCAN+rVV10", "starting_structure": "a calculated one from the Open Quantum Materials Database"}, "values": {"sites": {"Tl": {"Vzz_1e21_V_per_m2": 0.0}, "Ag": {"Vzz_1e21_V_per_m2": -2.98, "asymmetry": 0.0, "Vzz_axis": "along ⟨100⟩"}, "Hf": {"Vzz_1e21_V_per_m2": 0.0}, "Te": {"Vzz_1e21_V_per_m2": -10.6, "asymmetry": 0.0}}}, "ground_state": {"method": "r²SCAN+rVV10", "program": "dft", "energy_above_hull_meV_per_atom": 118, "magnetic_order": "none"}, "notes_on_the_results": {"notes": ["Among the atoms of Ag, Vzz lies along 3 different directions.", "By Löwdin's projections, Ag's d orbitals hold 9.89 electrons, and dxy + dx²−y² − (dxz + dyz)/2 − dz² is +0.02, with z along the axis of Vzz. These counts move charge from anions to cations, so they compare only between sites with like neighbours, and to about 0.03 electron. A positive imbalance makes Vzz more positive, but uneven p orbitals, which aren't counted, often outweigh it."]}, "run_times": {"this_property": ["r²SCAN+rVV10 single point with electric field gradients (9 atoms, 128 k-points): 28 s on 4 vCPUs (Intel Xeon).", "r²SCAN+rVV10 single point (9 atoms, 128 k-points): 34 s on 4 vCPUs (Intel Xeon).", "Together these used 4.1 vCPU-minutes."]}}